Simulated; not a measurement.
{"material": "Sb(0001) on Y₂SiO₅(001) (X2 oxyorthosilicate structure)", "family": "metal films on oxides and halides", "design": {"metal": "Sb(0001)", "substrate": "Y2SiO5(001)"}, "interface": "Sb(0001) on Y₂SiO₅(001) (X2 oxyorthosilicate structure)", "metal_structure": "α-arsenic", "model": "A clean film on a clean face, at 0 K. It is strained to a common cell with at least six of its atoms to a layer, and never to a smaller one or a multiple of that, even where the two lattices match, so it usually meets the face at many different sites. The work of adhesion is the work to part them, or twice the metal's surface energy if that is less. The contact angle follows from it by the Young–Dupré equation.", "method": "r²SCAN+rVV10 with PAW at 450 eV, in the DFT code. The learned potential PET-MAD searched for the face's reconstruction and the film's placing, and DFT relaxed the lowest that it found, with the ceramic's lower half held and the film's outer layers rigid. There is no dipole correction. Each material's crystal and surface energy, and an insulator's band edges, were calculated once beforehand, and aren't among this design's timed runs.", "check_against_measurements": {"summary": "The work of adhesion was compared with published wetting, mostly read at second hand (Harding 1970, Ogino 1973, Li 1992, Gladkikh 2015, and others). Nearly all is of liquid drops, whose works were divided by 0.78, the median ratio of the liquids' measured tensions to the calculated surface energies. On 46 pairs, changes were 0.73 J/m² off, against 0.84 for predicting none, but changes of substrate alone were no better than predicting none, and Fe, Co and Ni on silica came out about 1 J/m² too low. So the least change is supported only for a change of metal. A single contact angle, fitted to all pairs, does better, at 0.60. Pairs that reacted in the laboratory were left out, though some are allowed here, such as Ti on MgO. The angle was not scored, and the height and the barrier are unchecked. Three pairs that were found later, on Y₂O₃ and BaTiO₃, were missed by 0.4 to 0.6 J/m², and leave those figures nearly as they are. Only 16 of the listed crystals were compared, so the rest are unchecked, as are films of Sb, Bi and compounds.", "properties": {"work of adhesion": {"bar": "missed, with an error in a change of 0.73 J/m² where at most 0.45 was allowed, and 73% of signs right where 80% were needed", "least_change_taken_as_resolved": "0.8 J/m²"}}, "failed": {"a work of adhesion's change between two substrates": "an error in a change of 0.68 J/m², against a bar of 0.45 and 0.60 for predicting no change"}}, "warnings": ["To fit the cell, the film is strained by over 7% in one direction, far more than a thick film would hold. The work to part is that strained film's, while the metal's surface energy, which sets the contact angle and caps the work of adhesion, is the unstrained one."], "work_of_adhesion_J_per_m2": 0.42, "work_to_part_J_per_m2": 0.42, "work_to_part_before_sides_relax_J_per_m2": 0.71, "work_to_part_by_PET_MAD_J_per_m2": 0.29, "given_back_as_sides_relax_J_per_m2": {"film": 0.14, "ceramic": 0.15}, "contact_angle_degrees": 67, "metal_surface_energy_J_per_m2": 0.3, "ceramic_surface_energy_mean_of_both_faces_J_per_m2": 1.57, "first_layer_above_highest_ceramic_atom_angstrom": 2.37, "first_layer_to_nearest_ceramic_atom": {"Sb–Y": {"least_angstrom": 3.15, "mean_angstrom": 3.54, "film_atoms": 6, "film_atoms_near_the_least": 3, "near_means_within_angstrom": 0.35}, "Sb–O": {"least_angstrom": 2.1, "mean_angstrom": 3.25, "film_atoms": 6, "film_atoms_near_the_least": 1, "near_means_within_angstrom": 0.35}, "Sb–Si": {"least_angstrom": 3.72, "mean_angstrom": 4.57, "film_atoms": 6, "film_atoms_near_the_least": 2, "near_means_within_angstrom": 0.35}}, "in_the_top_angstrom_of_a_cell_of_the_bare_face": "4 O and 1 Y", "area_angstrom2": 96.4, "film_principal_strains": [0.0809, -0.0837], "angle_as_laid_between_film_shortest_in_plane_bond_and_face_shortest_repeat_degrees": 0.0, "k_mesh": [3, 2, 1], "electron_barrier_with_HSE06_edges_eV": 3.72, "ceramic_HSE06_gap_on_its_mesh_eV": 6.59, "barrier_range_over_the_middle_atoms_eV": 0.88, "barrier_definition": "The bulk's HSE06 conduction edge, lined up on the electrostatic potential at the slab's middle atoms, less the slab's r²SCAN+rVV10 Fermi level. The range is the span of those atoms' line-ups. That span is between single sites of a thin, relaxed slab, and isn't the mean's error. In 173 test designs the innermost atoms alone moved the mean by at most about 0.25 eV.", "bulk_HSE06_and_r2SCAN_edges_seconds_on_16_CPUs": 223, "crystals": ["Y₂SiO₅ is indexed in C2/c, with a = 14.403 Å, b = 6.693 Å, c = 10.373 Å, β = 122.2°, as DFT relaxed it. It started from the Crystallography Open Database's entry 1542007, which PET-MAD relaxed first.", "Sb is indexed in R-3m, with a = 4.328 Å, c = 11.344 Å, as DFT relaxed it. It started from the Crystallography Open Database's entry 9009655, which PET-MAD relaxed first."], "structure_relaxed_by_PET_MAD": {"cell_angstrom": [[-5.12, -6.069, 0.0], [10.761, -6.069, 0.0], [0.0, 0.0, 30.513]], "elements": ["Y", "Y", "O", "O", "O", "O", "O", "O", "Y", "Y", "O", "O", "O", "O", "Si", "Si", "Si", "Si", "O", "O", "O", "O", "Y", "Y", "O", "O", "O", "O", "O", "O", "Y", "Y", "Y", "Y", "O", "O", "O", "O", "O", "O", "Y", "Y", "O", "O", "O", "O", "Si", "Si", "Si", "Si", "O", "O", "O", "O", "Y", "Y", "O", "O", "O", "O", "O", "O", "Y", "Y", "Sb", "Sb", "Sb", "Sb", "Sb", "Sb", "Sb", "Sb", "Sb", "Sb", "Sb", "Sb", "Sb", "Sb", "Sb", "Sb", "Sb", "Sb", "Sb", "Sb", "Sb", "Sb", "Sb", "Sb", "Sb", "Sb", "Sb", "Sb", "Sb", "Sb", "Sb", "Sb", "Sb", "Sb", "Sb", "Sb"], "positions_angstrom": [[4.06, -7.128, 5.669], [1.24, -1.059, 5.669], [9.755, -6.316, 5.5], [1.814, -6.316, 5.5], [4.985, -9.04, 5.752], [2.164, -2.97, 5.752], [-3.149, -5.138, 6.25], [4.792, -5.138, 6.25], [0.795, -4.426, 6.514], [3.616, -10.495, 6.514], [7.777, -7.99, 6.462], [-0.164, -7.99, 6.462], [-0.293, -2.395, 6.711], [2.528, -8.464, 6.711], [9.219, -7.388, 6.63], [1.278, -7.388, 6.63], [-2.506, -5.522, 7.696], [5.435, -5.522, 7.696], [5.044, -7.14, 7.769], [-2.897, -7.14, 7.769], [-0.93, -5.231, 7.824], [7.011, -5.231, 7.824], [6.379, -9.077, 7.683], [3.559, -3.008, 7.683], [9.441, -6.542, 8.027], [1.5, -6.542, 8.027], [1.505, -3.737, 8.432], [4.325, -9.806, 8.432], [-3.4, -4.798, 8.832], [4.541, -4.798, 8.832], [0.383, -1.705, 9.018], [3.204, -7.774, 9.018], [0.496, -5.235, 9.636], [8.427, -5.272, 9.652], [7.002, -8.296, 9.712], [-0.948, -8.38, 9.721], [-0.627, -3.251, 10.288], [2.151, -9.316, 10.396], [10.162, -6.436, 10.556], [2.303, -6.36, 10.505], [-2.687, -3.985, 11.009], [5.179, -4.005, 10.938], [4.621, -7.875, 10.919], [1.791, -1.801, 10.876], [-1.352, -5.999, 10.868], [6.583, -5.953, 10.976], [6.212, -7.575, 10.924], [-1.743, -7.608, 10.905], [2.46, -5.722, 11.995], [5.266, -11.798, 12.005], [1.191, -4.672, 12.011], [3.957, -10.784, 12.025], [-4.087, -5.087, 12.242], [3.887, -5.107, 12.291], [0.164, -2.697, 12.258], [3.018, -8.757, 12.279], [7.001, -8.096, 12.259], [-0.961, -8.094, 12.259], [-1.314, -4.097, 12.881], [6.726, -4.122, 13.295], [9.884, -6.878, 13.09], [1.887, -6.895, 13.005], [-0.378, -6.029, 12.974], [7.692, -6.191, 13.109], [3.177, -7.045, 15.81], [0.467, -10.243, 15.115], [4.947, -10.998, 15.672], [9.382, -12.257, 15.982], [2.33, -14.252, 15.795], [6.771, -15.255, 15.751], [5.112, -8.688, 17.374], [2.477, -11.665, 16.999], [6.873, -12.794, 17.223], [0.758, -8.047, 17.017], [4.438, -15.814, 17.313], [-1.927, -10.641, 17.291], [0.599, -5.092, 19.721], [-1.961, -8.126, 19.721], [2.479, -9.138, 19.721], [6.92, -10.149, 19.721], [-0.081, -12.172, 19.721], [4.359, -13.184, 19.721], [2.706, -6.777, 21.231], [0.146, -9.812, 21.231], [4.586, -10.824, 21.231], [9.026, -11.835, 21.231], [2.026, -13.858, 21.231], [6.466, -14.87, 21.231], [4.813, -8.463, 23.502], [2.252, -11.498, 23.502], [6.693, -12.51, 23.502], [0.372, -7.452, 23.502], [4.133, -15.544, 23.502], [-2.188, -10.486, 23.502], [0.599, -5.092, 25.013], [-1.961, -8.126, 25.013], [2.479, -9.138, 25.013], [6.92, -10.149, 25.013], [-0.081, -12.172, 25.013], [4.359, -13.184, 25.013]]}, "structure_relaxed_by_DFT": {"cell_angstrom": [[-5.12, -6.069, 0.0], [10.761, -6.069, 0.0], [0.0, 0.0, 30.513]], "elements": ["Y", "Y", "O", "O", "O", "O", "O", "O", "Y", "Y", "O", "O", "O", "O", "Si", "Si", "Si", "Si", "O", "O", "O", "O", "Y", "Y", "O", "O", "O", "O", "O", "O", "Y", "Y", "Y", "Y", "O", "O", "O", "O", "O", "O", "Y", "Y", "O", "O", "O", "O", "Si", "Si", "Si", "Si", "O", "O", "O", "O", "Y", "Y", "O", "O", "O", "O", "O", "O", "Y", "Y", "Sb", "Sb", "Sb", "Sb", "Sb", "Sb", "Sb", "Sb", "Sb", "Sb", "Sb", "Sb", "Sb", "Sb", "Sb", "Sb", "Sb", "Sb", "Sb", "Sb", "Sb", "Sb", "Sb", "Sb", "Sb", "Sb", "Sb", "Sb", "Sb", "Sb", "Sb", "Sb", "Sb", "Sb", "Sb", "Sb"], "positions_angstrom": [[4.06, -7.128, 5.669], [1.24, -1.059, 5.669], [9.755, -6.316, 5.5], [1.814, -6.316, 5.5], [4.985, -9.04, 5.752], [2.164, -2.97, 5.752], [-3.149, -5.138, 6.25], [4.792, -5.138, 6.25], [0.795, -4.426, 6.514], [3.616, -10.495, 6.514], [7.777, -7.99, 6.462], [-0.164, -7.99, 6.462], [-0.293, -2.395, 6.711], [2.528, -8.464, 6.711], [9.219, -7.388, 6.63], [1.278, -7.388, 6.63], [-2.506, -5.522, 7.696], [5.435, -5.522, 7.696], [5.044, -7.14, 7.769], [-2.897, -7.14, 7.769], [-0.93, -5.231, 7.824], [7.011, -5.231, 7.824], [6.379, -9.077, 7.683], [3.559, -3.008, 7.683], [9.441, -6.542, 8.027], [1.5, -6.542, 8.027], [1.505, -3.737, 8.432], [4.325, -9.806, 8.432], [-3.4, -4.798, 8.832], [4.541, -4.798, 8.832], [0.383, -1.705, 9.018], [3.204, -7.774, 9.018], [0.489, -5.235, 9.633], [8.422, -5.273, 9.644], [7.008, -8.293, 9.71], [-0.941, -8.377, 9.711], [-0.636, -3.257, 10.264], [2.158, -9.314, 10.384], [10.144, -6.454, 10.559], [2.295, -6.375, 10.513], [-2.692, -3.99, 10.993], [5.193, -3.994, 10.927], [4.625, -7.87, 10.903], [1.796, -1.807, 10.864], [-1.361, -5.998, 10.851], [6.58, -5.948, 10.966], [6.215, -7.569, 10.917], [-1.74, -7.607, 10.894], [2.456, -5.71, 11.993], [5.253, -11.798, 12.001], [1.188, -4.662, 11.987], [3.949, -10.777, 12.011], [-4.092, -5.097, 12.224], [3.887, -5.095, 12.278], [0.147, -2.689, 12.232], [3.03, -8.733, 12.259], [6.986, -8.085, 12.265], [-0.955, -8.092, 12.248], [-1.313, -4.101, 12.848], [6.718, -4.095, 13.261], [9.862, -6.878, 13.082], [1.895, -6.882, 13.012], [-0.381, -6.026, 12.964], [7.687, -6.195, 13.108], [3.272, -7.038, 15.739], [0.473, -10.256, 15.033], [4.995, -11.003, 15.628], [9.39, -12.271, 15.954], [2.389, -14.35, 15.716], [6.778, -15.281, 15.728], [5.161, -8.71, 17.316], [2.538, -11.73, 16.883], [6.932, -12.85, 17.208], [0.854, -8.056, 16.953], [4.465, -15.87, 17.314], [-1.924, -10.642, 17.264], [0.584, -5.11, 19.579], [-1.977, -8.145, 19.579], [2.464, -9.156, 19.579], [6.904, -10.168, 19.579], [-0.096, -12.191, 19.579], [4.344, -13.203, 19.579], [2.69, -6.796, 21.089], [0.13, -9.831, 21.089], [4.571, -10.842, 21.089], [9.011, -11.854, 21.089], [2.01, -13.877, 21.089], [6.451, -14.889, 21.089], [4.797, -8.482, 23.36], [2.237, -11.517, 23.36], [6.678, -12.528, 23.36], [0.357, -7.47, 23.36], [4.117, -15.563, 23.36], [-2.203, -10.505, 23.36], [0.584, -5.11, 24.87], [-1.977, -8.145, 24.87], [2.464, -9.156, 24.87], [6.904, -10.168, 24.87], [-0.096, -12.191, 24.87], [4.344, -13.203, 24.87]]}, "run_times": ["search of a film's placings with PET-MAD (100 atoms): 118 s on 16 vCPUs (AMD EPYC).", "r²SCAN+rVV10 relaxation of a slab, 5 runs (36 to 100 atoms): 35 to 254 s each on 16 vCPUs (AMD EPYC, Intel Xeon).", "r²SCAN+rVV10 levels of a slab (100 atoms): 40 s on 16 vCPUs (AMD EPYC)."]}